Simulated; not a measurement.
{"formula": "SrSn2Cl6·5H2O", "space_group": "C2/c", "property": "lattice thermal conductivity", "of": {"temperature_K": 300}, "method": {"name": "the phonons' Boltzmann equation with three-phonon, four-phonon and isotope scattering, and wave-like tunnelling between branches, on forces from r²SCAN+rVV10", "program": "The DFT code, phono3py 4.13 and FourPhonon 1.3, with our own scripts for the force constants", "known_error": "In our tests near 300 K, some in PBEsol, crystals that were too anharmonic for this method or had imaginary modes came out at 0.3 to 4 times the measured value."}, "notes": ["The crystal is taken as perfectly ordered, and any mixing of its elements on one kind of site, as in a solid solution, would usually lower the conductivity, and greatly if their masses differ widely.", "An element's sites are numbered in the order in which the structure lists them.", "Wavevectors q are in the reciprocal axes of the conventional cell.", "The values leave out spin–orbit coupling.", "The remaining notes are on the crystal's structure and ground state.", "The gap in r²SCAN+rVV10 is typically 20 to 30% too narrow, by our tests."], "caution": "Some of these results are doubtful; see the notes after them.", "structure": {"cell": {"a": 14.737, "b": 11.898, "c": 8.95, "beta": 115.77}, "sites": [["Sr", "4e", 0, 0.0076, 0.25], ["Sn", "8f", 0.1331, 0.3954, 0.9806], ["O", "4e", 0, 0.218, 0.25], ["O", "8f", 0.0757, 0.0911, 0.5627], ["O", "8f", 0.1822, 0.0737, 0.3152], ["H", "8f", 0.0573, 0.2673, 0.2741], ["H", "8f", 0.0567, 0.1702, 0.5439], ["H", "8f", 0.1489, 0.0936, 0.6241], ["H", "8f", 0.1861, 0.117, 0.2259], ["H", "8f", 0.2226, 0.1152, 0.4157], ["Cl", "8f", 0.0576, 0.3668, 0.5935], ["Cl", "8f", 0.1416, 0.1739, 0.9634], ["Cl", "8f", 0.1909, 0.3592, 0.3004]], "relaxed_in": "r²SCAN+rVV10", "starting_structure": "a calculated one from the Materials Project"}, "values": {"conductivity_W_per_m_K": null}, "ground_state": {"method": "r²SCAN+rVV10", "program": "dft", "energy_above_hull_meV_per_atom": 2, "magnetic_order": "none"}, "notes_on_the_results": {"notes": ["The conductivity isn't settled, since the calculation gives its phonons a mean width of 45.6% of their frequencies, counting none as over 100%, which is too wide for the method, whose limit is 8%. That width may be the method's error, since the crystal has stiff bonds, with phonons up to 3684 cm⁻¹, and where such bonds swing, as in a molecular ion, this method can overstate four-phonon scattering. Without four-phonon scattering, whose calculated rates are unsure once they are so high, the mean width would be 6.3%. The fitted force constants give no imaginary phonon.", "Much of the heat would pass by tunnelling between modes, which this method overestimates in a crystal of weakly bound layers, chains or molecules. The solution itself came to 1.12 W/(m K), as a mean over directions. That and the figures below may be far off, and count as no values. In our tests, crystals that were too anharmonic mostly came out at 0.4 to 0.9 times their measured conductivities, but CuI at 4 times. The force constants were fitted to the forces in 70 randomly displaced supercells, with Born charges found by perturbation theory with r²SCAN.", "By direction, the solution came to 1.00 W/(m K) along a, 1.10 along b and 1.08 along c, and its principal values are 0.92, 1.10 and 1.34. The lowest lies 26° from a. The lowest isn't settled, since much of it is tunnelling between modes, which this method overestimates across weakly bound layers or chains. The middle principal value, 1.10, may be too high, since 95% of it is tunnelling between modes, which this method overestimates across weakly bound chains or molecules.", "The heat capacity is 1.93 MJ/(m³ K). In displacements as large as classical thermal motion's, the cubic forces are 21% of the harmonic ones. The strongest bonds set that figure, which says little of a loosely held atom. Over all the modes, most of which carry little heat, the phonons' widths are on average 45.6% of their frequencies, and would be 6.3% without four-phonon scattering. Four-phonon collisions make 62% of the scattering of those that carry the heat.", "Half of the heat is carried by phonons below 26 cm⁻¹, and nine tenths below 96, in a spectrum that reaches 3684 and whose widest gap runs from 1635 to 3546. Half is carried by free paths of over 3.7 nm, in modes that hold 0.36% of the heat capacity. Half is carried by phonons that are faster than 1.6 km/s, and half by those that live longer than 2.3 ps. These medians follow whichever modes still carry the heat, so more scattering can raise them.", "By frequency, in steps of 20 cm⁻¹ from zero, the shares of the heat are 31, 46, 8, 4, 3, 4 and 2%, with 4% above 140. By branch, counted from the lowest at each wavevector, the first 6 carry 23, 34, 19, 2, 2 and 1%, and the other 138 together 20%.", "These are the 8 modes with the largest shares of the heat on this mesh of 90 wavevectors, each with its number of equivalent wavevectors, its frequency, speed and lifetime, and their joint share: branch 3 at q = (0, 0, 1/5), ×2, 32 cm⁻¹, 3.2 km/s, 3.1 ps, 7.9%; branch 1 at q = (0, 0, 1/5), ×2, 14 cm⁻¹, 1.7 km/s, 9.9 ps, 7.1%; branch 2 at q = (1/3, 0, 0), ×2, 17 cm⁻¹, 2.1 km/s, 5.4 ps, 6.0%; branch 2 at q = (0, 0, 1/5), ×2, 16 cm⁻¹, 1.8 km/s, 6.6 ps, 5.6%; branch 3 at q = (1/3, 0, −1/5), ×2, 25 cm⁻¹, 2.3 km/s, 2.8 ps, 3.8%; branch 2 at q = (0, 1/3, 0), ×2, 17 cm⁻¹, 1.7 km/s, 4.0 ps, 3.7%; branch 2 at q = (1/3, 0, −1/5), ×2, 19 cm⁻¹, 1.9 km/s, 3.7 ps, 3.4%; branch 1 at q = (1/3, 1/3, 0), ×4, 22 cm⁻¹, 1.6 km/s, 2.4 ps, 3.0%. The modes nearest Γ also stand for the longer waves that the mesh misses, so their shares, and those of the lowest frequencies, depend on the mesh. The four-phonon rates are sampled at random, so the lifetime and share of a mode that is scattered mostly that way can be far off.", "It would be 18% higher without four-phonon scattering, the same with one isotope of each element, and the same by relaxation times. Tunnelling between modes gives 92% of it, or 1.0 W/(m K), which is left out of the shares of the heat above. In grains of 100 nm, whose walls scatter every phonon, it is 1.12 W/(m K), or 100% as much. That includes 1.0 W/(m K) of tunnelling, which was calculated again with the walls' scattering added to the modes' widths. Of the heat in those grains, tunnelling aside, half is carried below 26 cm⁻¹ and nine tenths below 101, and the lowest three branches carry 74%. Tunnelling isn't calculated again for the mean values without four-phonon scattering and with one isotope of each element, but is held at 1.0 W/(m K).", "By the fitted force constants, the lowest optical mode at Γ is 40 cm⁻¹, moving the atoms mostly along a, with 74% of its kinetic energy on Sn and 19% on Cl (11% on Cl1); and the lowest mode of the waves that double the cell, at the zone-boundary point q = (1, 0, 0), is 29 cm⁻¹, moving the atoms mostly along b, with 42% of its kinetic energy on Sn, 36% on Cl (18% on Cl1 and 10% on Cl3) and 12% on Sr. Under 40 cm⁻¹ the fit can be off by tens of cm⁻¹, and can hide a weak instability. A mode can be low because its atoms are heavy, so these shares needn't show which atom is held most loosely.", "At 300 K its phonons are strongly damped. Heat then also shifts their frequencies, which is left out, and can change the value by a third or more. The widths and the four-phonon share may be too high, and the conductivity too low, since the crystal has stiff bonds, with phonons up to 3684 cm⁻¹, and where such bonds swing, as in a molecular ion, this method can overstate four-phonon scattering. Hydrogen's zero-point motion is large, and its effect on the force constants is left out. In our test, r²SCAN gave LiH 1.5 times its measured conductivity, and NaH 3 times a pressed pellet's.", "A separate calculation of its harmonic spectrum, by frozen waves, found no imaginary mode at its own wavevectors."]}, "run_times": {"this_property": ["Drawing of randomly displaced supercells: 8 s on 4 vCPUs (Intel Xeon).", "r²SCAN+rVV10 single point, 74 runs: from 8 s (144 atoms, 2 k-points) to 61 s (240 atoms, 4 k-points) on 16 vCPUs, summing to 35 min.", "r²SCAN DFPT permittivity and Born charges with their ground state (48 atoms, 18 k-points, further k-points of its own for the field's response): 50 s on 16 vCPUs (AMD EPYC).", "phono3py and FourPhonon, phonon Boltzmann transport with three-phonon scattering and randomly sampled four-phonon processes, after a fit of force constants to given forces (48 atoms, 90 three-phonon q-points): 26 min on 16 vCPUs (Intel Xeon).", "Together these used 16 vCPU-hours."]}}